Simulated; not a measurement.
{"formula": "SrCa2Ir", "space_group": "Pnma", "property": "relaxed structure and formation energy", "method": {"name": "r²SCAN", "program": "our DFT code", "known_error": "On alloys and other crystals with few anions or none in our tests, it missed measured formation enthalpies by 0.05 eV per atom and volumes by 1.5% on average. Its competing phases and elements may have used any of our builds. Put on one zero, their energies agreed within 0.13 meV per atom in nine of ten, but about one magnetic run in fifty ended in another state."}, "notes": ["A learned potential took the relaxation's first steps, and DFT finished it. No distortion of lower symmetry was looked for, except any that an order of spins or orbitals brings, so the crystal may be unstable against one.", "The values with spin–orbit coupling rest on a further run, with no atom moved. All the others leave it out. In our tests on six compounds, our DFT code and VASP differed by 0.01 eV per atom on average in the coupling's effect on the formation energy.", "The hull is built from a list of measured and predicted phases of these elements, in the same method. Most of those were relaxed by a learned potential and then loosely by DFT, which in a few left the potential's cell as it was.", "In our tests the cohesive energies of 22 transition metals missed by 0.4 eV per atom on average, and a compound carries its elements' errors in proportion.", "The states at the Fermi level are averaged over about 0.1 eV.", "The formation energy is relative to fcc Sr (ferromagnetic in r²SCAN, unlike the real metal; the moments lower that metal by about 8 meV per Sr atom), fcc Ca and fcc Ir."], "values": {"formation_energy_eV_per_atom": -0.26, "energy_above_hull_meV_per_atom": 35, "cohesive_energy_eV_per_atom": 3.53, "band_gap_eV": 0.0, "states_at_fermi_level_per_eV_per_atom": 0.55, "unenhanced_sommerfeld_coefficient_mJ_per_K2_per_mol_of_atoms": 1.31, "density_g_per_cm3": 4.92, "volume_Å3_per_atom": 30.39, "magnetic_order": "none", "formation_energy_with_spin_orbit_eV_per_atom": -0.235, "band_gap_with_spin_orbit_eV": 0.0, "states_at_fermi_level_with_spin_orbit_per_eV_per_atom": 0.55, "dimensions_of_bonding": 3, "is_polar": false, "nearest_neighbours_Å": {"Ca–Ir": 2.92, "Sr–Ir": 3.0}, "neighbours": {"Sr": "3 Ir (1 at 3.00, 1 at 3.18 and 1 at 3.75 Å, the nearest two 138° apart) and 10 Ca at 3.64 to 3.94 Å", "Ca": "3 Ir (1 at 2.92, 1 at 3.03 and 1 at 3.31 Å), 4 Ca (1 at 3.45, 1 at 3.48 and 2 at 3.71 Å) and 5 Sr at 3.64 to 3.94 Å", "Ir": "6 Ca (2 at 2.92, 2 at 3.03 and 2 at 3.31 Å) and 3 Sr (1 at 3.00, 1 at 3.18 and 1 at 3.75 Å)"}, "lowest_mixture_of_other_formulas": [{"formula": "Ca5Ir2", "space_group": "C2/c", "share_of_atoms": 0.693, "formation_energy_eV_per_atom": -0.347, "structure_is_from": "Alexandria"}, {"formula": "Sr6Ir", "space_group": "Pnma", "share_of_atoms": 0.292, "formation_energy_eV_per_atom": -0.158, "structure_is_from": "Alexandria"}, {"formula": "CaIr2", "space_group": "P6_3/mmc", "share_of_atoms": 0.016, "formation_energy_eV_per_atom": -0.545, "structure_is_by_analogy": true}], "energy_above_that_mixture_meV_per_atom": 35}, "structure": {"cell": {"a": 8.053, "b": 9.397, "c": 6.425}, "sites": [["Sr", "4c", 0.0376, 0.25, 0.1197], ["Ca", "8d", 0.164, 0.0665, 0.6474], ["Ir", "4c", 0.3776, 0.25, 0.9285]], "relaxed_in": "r²SCAN", "before_relaxation": {"source": "a calculated one from the Alexandria database", "space_group": "Pnma", "cell": {"a": 8.116, "b": 9.382, "c": 6.434}, "sites": [["Sr", "4c", 0.0354, 0.25, 0.1179], ["Ca", "8d", 0.1655, 0.0651, 0.6446], ["Ir", "4c", 0.3776, 0.25, 0.9276]]}}, "notes_on_the_results": {"notes": ["Another structure of this formula, one from Alexandria in space group Cmcm, lies 8 meV per atom below the crystal. That structure has a formation energy of −0.268 eV per atom and 31.0 Å³ per atom, and is listed with 8 atoms in its primitive cell. On its own mesh of k-points, that structure's gap is zero in r²SCAN.", "No moments survive from a start with parallel spins."]}, "run_times": {"relaxation_and_ground_state": ["The learned potential PET-MAD, first guess at the structure, which DFT may not use (16 atoms): 15 s on 4 vCPUs (AMD EPYC).", "Our DFT code, r²SCAN single point, 2 runs (16 atoms): 27 s (72 k-points, light settings) and 85 s (24 k-points, spin-polarised) on 4 vCPUs (Intel Xeon).", "Our DFT code, r²SCAN single point, 2 runs (16 atoms): 19 s (72 k-points, spin-polarised, light settings) and 20 s (200 k-points) on 16 vCPUs (Intel Xeon).", "Our DFT code, r²SCAN relaxation (16 atoms, 80 k-points, 5 steps): 53 s on 16 vCPUs (Intel Xeon).", "Our DFT code, r²SCAN single point with band energies (16 atoms, 96 k-points, bands at 114 k-points): 18 s on 16 vCPUs (AMD EPYC).", "Our DFT code, r²SCAN single point with density of states (16 atoms, 54 k-points, 432-point k-mesh for the density of states): 24 s on 16 vCPUs (Intel Xeon).", "Our DFT code, r²SCAN+SOC single point with density of states (16 atoms, 54 k-points, 432-point k-mesh for the density of states): 77 s on 16 vCPUs (Intel Xeon).", "Together these used 65 vCPU-minutes."]}}